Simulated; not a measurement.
{"series": "A molecule breaks one of a surface atom's bonds (the etchant: H₂S; the proton's relay: none; the surface: α-cristobalite SiO₂(101) with 4.9 single silanols per nm²; the site: 1; the atom's end groups at first: F; the kind of bond: one to the solid; the earlier steps' gas: HF)", "what_changes": "the number of earlier steps on that atom", "about": "These values are gathered from the members' own records, and the series may have further members that aren't given here. A pair of members is compared in the methods that have both. The methods disagree on it if two put it in opposite orders, each by more than any stated margin, and it's otherwise too close to tell if one is within that margin. Signs are counted likewise. A percentage is null where the mean size is within the margin. Agreement between methods doesn't show that they're right.", "quantities": [{"quantity": "the barrier from the lowest earlier minimum on the surface to the saddle, in eV", "methods_and_checks": ["Plane-wave PAW DFT on slabs in VASP 6.6.1, with no zero-point terms. A learned potential proposed the structures, r²SCAN+rVV10 converged them, and any other method is a single point on those. Where 17 saddles from the same search were set against experiments, mostly for small molecules on silicon and metals, r²SCAN+rVV10's energy from the gas was off by 0.38 eV on average (70% of their mean size), and too low in 16. Against seven measured activation energies of eliminations from silanes, halodisilanes and germanes in the gas, r²SCAN+rVV10 with zero-point terms was off by 0.18 eV on average (8%), and missed our mark on the changes between like reactions (0.28 eV off, or about 100% of their mean size). On those molecules ωB97M-V (7%) and CCSD(T) (5%) met our marks. The highest step of one atom's removal didn't predict the measured activation energies of eight whole etches of Si and SiO₂, and missed our mark. Three of those, all by halogens or their atoms, had a stage for which no path to a stable product was found, and the other five were off by 0.8 eV on average (about 80%). These checks, and any counts of repeated searches, are from calculations in our DFT code, another code. The quickest 26 of 28 steps that were searched afresh in both codes had the same sort of outcome, though in one a search found only a part of the path. Their r²SCAN+rVV10 barriers and other energies differed by a mean 0.018 eV (under 2%), and by at most 0.05 eV but for two reaction energies (0.13 and 0.28 eV), whose searches probably found different products. The other 2 weren't compared. RPBE has no dispersion term, so can put a state that dispersion binds, as it does a large adsorbed molecule, far too high. The methods' agreement is therefore also counted without it. A value “on a cluster” is a hybrid's on the slab, corrected to the named method on a cluster that is cut from it, and so isn't independent of that hybrid's."], "members": [{"member": "0, (*O)₃SiF, bond to *O (a back bond)", "r²SCAN+rVV10": 1.93, "CCSD(T) on a cluster": 2.21, "HSE06-D3(BJ)": 1.94, "rev-vdW-DF2": 1.83, "RPBE": 1.97, "ωB97M-V on a cluster": 2.08}, {"member": "1, (*O)₂SiF₂, bond to *O (a back bond)", "note": "Its own record lists a doubt.", "r²SCAN+rVV10": 1.75, "CCSD(T) on a cluster": 2.13, "HSE06-D3(BJ)": 1.8, "rev-vdW-DF2": 1.66, "RPBE": 1.9, "ωB97M-V on a cluster": 1.97}, {"member": "2, (*O)SiF₃, bond to *O (a back bond)", "r²SCAN+rVV10": 1.82, "CCSD(T) on a cluster": 2.22, "HSE06-D3(BJ)": 1.9, "rev-vdW-DF2": 1.77, "RPBE": 2.07, "ωB97M-V on a cluster": 2.06}], "agreement": {"margin": 0.03, "all methods but CCSD(T) on a cluster and RPBE and ωB97M-V on a cluster": {"on_each_member's_sign": {"agree": 3, "disagree": 0}, "on_each_pair's_order": {"agree": 3, "disagree": 0}}, "all methods": {"on_each_member's_sign": {"agree": 3, "disagree": 0}, "on_each_pair's_order": {"agree": 2, "disagree": 1}}, "HSE06-D3(BJ) against r²SCAN+rVV10": {"on_each_member's_sign": {"agree": 3, "disagree": 0}, "on_each_pair's_order": {"agree": 3, "disagree": 0}, "mean_difference": 0.0467, "mean_absolute_difference_as_percent_of_the_mean_size": 2.5, "mean_absolute_difference_in_changes_between_members_as_percent_of_their_mean_size": 38.9}, "rev-vdW-DF2 against r²SCAN+rVV10": {"on_each_member's_sign": {"agree": 3, "disagree": 0}, "on_each_pair's_order": {"agree": 3, "disagree": 0}, "mean_difference": -0.08, "mean_absolute_difference_as_percent_of_the_mean_size": 4.4, "mean_absolute_difference_in_changes_between_members_as_percent_of_their_mean_size": 27.8}, "CCSD(T) on a cluster against r²SCAN+rVV10": {"on_each_member's_sign": {"agree": 3, "disagree": 0}, "on_each_pair's_order": {"agree": 2, "disagree": 0, "too_close_to_tell": 1}, "mean_difference": 0.353, "mean_absolute_difference_as_percent_of_the_mean_size": 19.3, "mean_absolute_difference_in_changes_between_members_as_percent_of_their_mean_size": 66.7}, "RPBE against r²SCAN+rVV10": {"on_each_member's_sign": {"agree": 3, "disagree": 0}, "on_each_pair's_order": {"agree": 2, "disagree": 1}, "mean_difference": 0.147, "mean_absolute_difference_as_percent_of_the_mean_size": 8.0, "mean_absolute_difference_in_changes_between_members_as_percent_of_their_mean_size": 116.7}, "ωB97M-V on a cluster against r²SCAN+rVV10": {"on_each_member's_sign": {"agree": 3, "disagree": 0}, "on_each_pair's_order": {"agree": 2, "disagree": 0, "too_close_to_tell": 1}, "mean_difference": 0.203, "mean_absolute_difference_as_percent_of_the_mean_size": 11.1, "mean_absolute_difference_in_changes_between_members_as_percent_of_their_mean_size": 50.0}}}, {"quantity": "the largest rise on the whole way from the reactants to the products, any desorption included, in eV", "methods_and_checks": ["Plane-wave PAW DFT on slabs in VASP 6.6.1, with no zero-point terms. A learned potential proposed the structures, r²SCAN+rVV10 converged them, and any other method is a single point on those. Where 17 saddles from the same search were set against experiments, mostly for small molecules on silicon and metals, r²SCAN+rVV10's energy from the gas was off by 0.38 eV on average (70% of their mean size), and too low in 16. Against seven measured activation energies of eliminations from silanes, halodisilanes and germanes in the gas, r²SCAN+rVV10 with zero-point terms was off by 0.18 eV on average (8%), and missed our mark on the changes between like reactions (0.28 eV off, or about 100% of their mean size). On those molecules ωB97M-V (7%) and CCSD(T) (5%) met our marks. The highest step of one atom's removal didn't predict the measured activation energies of eight whole etches of Si and SiO₂, and missed our mark. Three of those, all by halogens or their atoms, had a stage for which no path to a stable product was found, and the other five were off by 0.8 eV on average (about 80%). These checks, and any counts of repeated searches, are from calculations in our DFT code, another code. The quickest 26 of 28 steps that were searched afresh in both codes had the same sort of outcome, though in one a search found only a part of the path. Their r²SCAN+rVV10 barriers and other energies differed by a mean 0.018 eV (under 2%), and by at most 0.05 eV but for two reaction energies (0.13 and 0.28 eV), whose searches probably found different products. The other 2 weren't compared. RPBE has no dispersion term, so can put a state that dispersion binds, as it does a large adsorbed molecule, far too high. The methods' agreement is therefore also counted without it. A value “on a cluster” is a hybrid's on the slab, corrected to the named method on a cluster that is cut from it, and so isn't independent of that hybrid's."], "members": [{"member": "0, (*O)₃SiF, bond to *O (a back bond)", "r²SCAN+rVV10": 1.93, "CCSD(T) on a cluster": 2.21, "HSE06-D3(BJ)": 1.94, "rev-vdW-DF2": 1.83, "RPBE": 1.97, "ωB97M-V on a cluster": 2.08}, {"member": "1, (*O)₂SiF₂, bond to *O (a back bond)", "note": "Its own record lists a doubt.", "r²SCAN+rVV10": 1.75, "CCSD(T) on a cluster": 2.13, "HSE06-D3(BJ)": 1.8, "rev-vdW-DF2": 1.66, "RPBE": 1.9, "ωB97M-V on a cluster": 1.97}, {"member": "2, (*O)SiF₃, bond to *O (a back bond)", "r²SCAN+rVV10": 1.82, "CCSD(T) on a cluster": 2.22, "HSE06-D3(BJ)": 1.9, "rev-vdW-DF2": 1.77, "RPBE": 2.07, "ωB97M-V on a cluster": 2.06}], "agreement": {"margin": 0.03, "all methods but CCSD(T) on a cluster and RPBE and ωB97M-V on a cluster": {"on_each_member's_sign": {"agree": 3, "disagree": 0}, "on_each_pair's_order": {"agree": 3, "disagree": 0}}, "all methods": {"on_each_member's_sign": {"agree": 3, "disagree": 0}, "on_each_pair's_order": {"agree": 2, "disagree": 1}}, "HSE06-D3(BJ) against r²SCAN+rVV10": {"on_each_member's_sign": {"agree": 3, "disagree": 0}, "on_each_pair's_order": {"agree": 3, "disagree": 0}, "mean_difference": 0.0467, "mean_absolute_difference_as_percent_of_the_mean_size": 2.5, "mean_absolute_difference_in_changes_between_members_as_percent_of_their_mean_size": 38.9}, "rev-vdW-DF2 against r²SCAN+rVV10": {"on_each_member's_sign": {"agree": 3, "disagree": 0}, "on_each_pair's_order": {"agree": 3, "disagree": 0}, "mean_difference": -0.08, "mean_absolute_difference_as_percent_of_the_mean_size": 4.4, "mean_absolute_difference_in_changes_between_members_as_percent_of_their_mean_size": 27.8}, "CCSD(T) on a cluster against r²SCAN+rVV10": {"on_each_member's_sign": {"agree": 3, "disagree": 0}, "on_each_pair's_order": {"agree": 2, "disagree": 0, "too_close_to_tell": 1}, "mean_difference": 0.353, "mean_absolute_difference_as_percent_of_the_mean_size": 19.3, "mean_absolute_difference_in_changes_between_members_as_percent_of_their_mean_size": 66.7}, "RPBE against r²SCAN+rVV10": {"on_each_member's_sign": {"agree": 3, "disagree": 0}, "on_each_pair's_order": {"agree": 2, "disagree": 1}, "mean_difference": 0.147, "mean_absolute_difference_as_percent_of_the_mean_size": 8.0, "mean_absolute_difference_in_changes_between_members_as_percent_of_their_mean_size": 116.7}, "ωB97M-V on a cluster against r²SCAN+rVV10": {"on_each_member's_sign": {"agree": 3, "disagree": 0}, "on_each_pair's_order": {"agree": 2, "disagree": 0, "too_close_to_tell": 1}, "mean_difference": 0.203, "mean_absolute_difference_as_percent_of_the_mean_size": 11.1, "mean_absolute_difference_in_changes_between_members_as_percent_of_their_mean_size": 50.0}}}, {"quantity": "the saddle's energy from the gas, in eV", "methods_and_checks": ["Plane-wave PAW DFT on slabs in VASP 6.6.1, with no zero-point terms. A learned potential proposed the structures, r²SCAN+rVV10 converged them, and any other method is a single point on those. Where 17 saddles from the same search were set against experiments, mostly for small molecules on silicon and metals, r²SCAN+rVV10's energy from the gas was off by 0.38 eV on average (70% of their mean size), and too low in 16. Against seven measured activation energies of eliminations from silanes, halodisilanes and germanes in the gas, r²SCAN+rVV10 with zero-point terms was off by 0.18 eV on average (8%), and missed our mark on the changes between like reactions (0.28 eV off, or about 100% of their mean size). On those molecules ωB97M-V (7%) and CCSD(T) (5%) met our marks. The highest step of one atom's removal didn't predict the measured activation energies of eight whole etches of Si and SiO₂, and missed our mark. Three of those, all by halogens or their atoms, had a stage for which no path to a stable product was found, and the other five were off by 0.8 eV on average (about 80%). These checks, and any counts of repeated searches, are from calculations in our DFT code, another code. The quickest 26 of 28 steps that were searched afresh in both codes had the same sort of outcome, though in one a search found only a part of the path. Their r²SCAN+rVV10 barriers and other energies differed by a mean 0.018 eV (under 2%), and by at most 0.05 eV but for two reaction energies (0.13 and 0.28 eV), whose searches probably found different products. The other 2 weren't compared. RPBE has no dispersion term, so can put a state that dispersion binds, as it does a large adsorbed molecule, far too high. The methods' agreement is therefore also counted without it. A value “on a cluster” is a hybrid's on the slab, corrected to the named method on a cluster that is cut from it, and so isn't independent of that hybrid's."], "members": [{"member": "0, (*O)₃SiF, bond to *O (a back bond)", "r²SCAN+rVV10": 1.45, "CCSD(T) on a cluster": 1.72, "HSE06-D3(BJ)": 1.43, "rev-vdW-DF2": 1.36, "RPBE": 1.79, "ωB97M-V on a cluster": 1.59}, {"member": "1, (*O)₂SiF₂, bond to *O (a back bond)", "note": "Its own record lists a doubt.", "r²SCAN+rVV10": 1.26, "CCSD(T) on a cluster": 1.63, "HSE06-D3(BJ)": 1.3, "rev-vdW-DF2": 1.17, "RPBE": 1.74, "ωB97M-V on a cluster": 1.47}, {"member": "2, (*O)SiF₃, bond to *O (a back bond)", "r²SCAN+rVV10": 1.34, "CCSD(T) on a cluster": 1.74, "HSE06-D3(BJ)": 1.41, "rev-vdW-DF2": 1.29, "RPBE": 1.9, "ωB97M-V on a cluster": 1.57}], "agreement": {"margin": 0.03, "all methods but CCSD(T) on a cluster and RPBE and ωB97M-V on a cluster": {"on_each_member's_sign": {"agree": 3, "disagree": 0}, "on_each_pair's_order": {"agree": 2, "disagree": 0, "too_close_to_tell": 1}}, "all methods": {"on_each_member's_sign": {"agree": 3, "disagree": 0}, "on_each_pair's_order": {"agree": 2, "disagree": 1}}, "HSE06-D3(BJ) against r²SCAN+rVV10": {"on_each_member's_sign": {"agree": 3, "disagree": 0}, "on_each_pair's_order": {"agree": 2, "disagree": 0, "too_close_to_tell": 1}, "mean_difference": 0.03, "mean_absolute_difference_as_percent_of_the_mean_size": 3.2, "mean_absolute_difference_in_changes_between_members_as_percent_of_their_mean_size": 47.4}, "rev-vdW-DF2 against r²SCAN+rVV10": {"on_each_member's_sign": {"agree": 3, "disagree": 0}, "on_each_pair's_order": {"agree": 3, "disagree": 0}, "mean_difference": -0.0767, "mean_absolute_difference_as_percent_of_the_mean_size": 5.7, "mean_absolute_difference_in_changes_between_members_as_percent_of_their_mean_size": 21.1}, "CCSD(T) on a cluster against r²SCAN+rVV10": {"on_each_member's_sign": {"agree": 3, "disagree": 0}, "on_each_pair's_order": {"agree": 2, "disagree": 0, "too_close_to_tell": 1}, "mean_difference": 0.347, "mean_absolute_difference_as_percent_of_the_mean_size": 25.7, "mean_absolute_difference_in_changes_between_members_as_percent_of_their_mean_size": 68.4}, "RPBE against r²SCAN+rVV10": {"on_each_member's_sign": {"agree": 3, "disagree": 0}, "on_each_pair's_order": {"agree": 2, "disagree": 1}, "mean_difference": 0.46, "mean_absolute_difference_as_percent_of_the_mean_size": 34.1, "mean_absolute_difference_in_changes_between_members_as_percent_of_their_mean_size": 115.8}, "ωB97M-V on a cluster against r²SCAN+rVV10": {"on_each_member's_sign": {"agree": 3, "disagree": 0}, "on_each_pair's_order": {"agree": 2, "disagree": 0, "too_close_to_tell": 1}, "mean_difference": 0.193, "mean_absolute_difference_as_percent_of_the_mean_size": 14.3, "mean_absolute_difference_in_changes_between_members_as_percent_of_their_mean_size": 47.4}}}, {"quantity": "the adsorption energy, in eV", "methods_and_checks": ["Plane-wave PAW DFT on slabs in VASP 6.6.1, with no zero-point terms. A learned potential proposed the structures, r²SCAN+rVV10 converged them, and any other method is a single point on those. Where 17 saddles from the same search were set against experiments, mostly for small molecules on silicon and metals, r²SCAN+rVV10's energy from the gas was off by 0.38 eV on average (70% of their mean size), and too low in 16. Against seven measured activation energies of eliminations from silanes, halodisilanes and germanes in the gas, r²SCAN+rVV10 with zero-point terms was off by 0.18 eV on average (8%), and missed our mark on the changes between like reactions (0.28 eV off, or about 100% of their mean size). On those molecules ωB97M-V (7%) and CCSD(T) (5%) met our marks. The highest step of one atom's removal didn't predict the measured activation energies of eight whole etches of Si and SiO₂, and missed our mark. Three of those, all by halogens or their atoms, had a stage for which no path to a stable product was found, and the other five were off by 0.8 eV on average (about 80%). These checks, and any counts of repeated searches, are from calculations in our DFT code, another code. The quickest 26 of 28 steps that were searched afresh in both codes had the same sort of outcome, though in one a search found only a part of the path. Their r²SCAN+rVV10 barriers and other energies differed by a mean 0.018 eV (under 2%), and by at most 0.05 eV but for two reaction energies (0.13 and 0.28 eV), whose searches probably found different products. The other 2 weren't compared. RPBE has no dispersion term, so can put a state that dispersion binds, as it does a large adsorbed molecule, far too high. The methods' agreement is therefore also counted without it. A value “on a cluster” is a hybrid's on the slab, corrected to the named method on a cluster that is cut from it, and so isn't independent of that hybrid's."], "members": [{"member": "0, (*O)₃SiF, bond to *O (a back bond)", "r²SCAN+rVV10": -0.48, "CCSD(T) on a cluster": -0.49, "HSE06-D3(BJ)": -0.5, "rev-vdW-DF2": -0.47, "RPBE": -0.18, "ωB97M-V on a cluster": -0.49}, {"member": "1, (*O)₂SiF₂, bond to *O (a back bond)", "note": "Its own record lists a doubt.", "r²SCAN+rVV10": -0.49, "CCSD(T) on a cluster": -0.5, "HSE06-D3(BJ)": -0.51, "rev-vdW-DF2": -0.49, "RPBE": -0.16, "ωB97M-V on a cluster": -0.5}, {"member": "2, (*O)SiF₃, bond to *O (a back bond)", "r²SCAN+rVV10": -0.48, "CCSD(T) on a cluster": -0.48, "HSE06-D3(BJ)": -0.5, "rev-vdW-DF2": -0.48, "RPBE": -0.17, "ωB97M-V on a cluster": -0.49}], "agreement": {"margin": 0.03, "all methods but CCSD(T) on a cluster and RPBE and ωB97M-V on a cluster": {"on_each_member's_sign": {"agree": 3, "disagree": 0}, "on_each_pair's_order": {"agree": 0, "disagree": 0, "too_close_to_tell": 3}}, "all methods": {"on_each_member's_sign": {"agree": 3, "disagree": 0}, "on_each_pair's_order": {"agree": 0, "disagree": 0, "too_close_to_tell": 3}}, "HSE06-D3(BJ) against r²SCAN+rVV10": {"on_each_member's_sign": {"agree": 3, "disagree": 0}, "on_each_pair's_order": {"agree": 0, "disagree": 0, "too_close_to_tell": 3}, "mean_difference": -0.02, "mean_absolute_difference_as_percent_of_the_mean_size": 4.1, "mean_absolute_difference_in_changes_between_members_as_percent_of_their_mean_size": null}, "rev-vdW-DF2 against r²SCAN+rVV10": {"on_each_member's_sign": {"agree": 3, "disagree": 0}, "on_each_pair's_order": {"agree": 0, "disagree": 0, "too_close_to_tell": 3}, "mean_difference": 0.00333, "mean_absolute_difference_as_percent_of_the_mean_size": 0.7, "mean_absolute_difference_in_changes_between_members_as_percent_of_their_mean_size": null}, "CCSD(T) on a cluster against r²SCAN+rVV10": {"on_each_member's_sign": {"agree": 3, "disagree": 0}, "on_each_pair's_order": {"agree": 0, "disagree": 0, "too_close_to_tell": 3}, "mean_difference": -0.00667, "mean_absolute_difference_as_percent_of_the_mean_size": 1.4, "mean_absolute_difference_in_changes_between_members_as_percent_of_their_mean_size": null}, "RPBE against r²SCAN+rVV10": {"on_each_member's_sign": {"agree": 3, "disagree": 0}, "on_each_pair's_order": {"agree": 0, "disagree": 0, "too_close_to_tell": 3}, "mean_difference": 0.313, "mean_absolute_difference_as_percent_of_the_mean_size": 64.8, "mean_absolute_difference_in_changes_between_members_as_percent_of_their_mean_size": null}, "ωB97M-V on a cluster against r²SCAN+rVV10": {"on_each_member's_sign": {"agree": 3, "disagree": 0}, "on_each_pair's_order": {"agree": 0, "disagree": 0, "too_close_to_tell": 3}, "mean_difference": -0.01, "mean_absolute_difference_as_percent_of_the_mean_size": 2.1, "mean_absolute_difference_in_changes_between_members_as_percent_of_their_mean_size": null}}}, {"quantity": "the reaction energy, in eV", "methods_and_checks": ["Plane-wave PAW DFT on slabs in VASP 6.6.1, with no zero-point terms. A learned potential proposed the structures, r²SCAN+rVV10 converged them, and any other method is a single point on those. Where 17 saddles from the same search were set against experiments, mostly for small molecules on silicon and metals, r²SCAN+rVV10's energy from the gas was off by 0.38 eV on average (70% of their mean size), and too low in 16. Against seven measured activation energies of eliminations from silanes, halodisilanes and germanes in the gas, r²SCAN+rVV10 with zero-point terms was off by 0.18 eV on average (8%), and missed our mark on the changes between like reactions (0.28 eV off, or about 100% of their mean size). On those molecules ωB97M-V (7%) and CCSD(T) (5%) met our marks. The highest step of one atom's removal didn't predict the measured activation energies of eight whole etches of Si and SiO₂, and missed our mark. Three of those, all by halogens or their atoms, had a stage for which no path to a stable product was found, and the other five were off by 0.8 eV on average (about 80%). These checks, and any counts of repeated searches, are from calculations in our DFT code, another code. The quickest 26 of 28 steps that were searched afresh in both codes had the same sort of outcome, though in one a search found only a part of the path. Their r²SCAN+rVV10 barriers and other energies differed by a mean 0.018 eV (under 2%), and by at most 0.05 eV but for two reaction energies (0.13 and 0.28 eV), whose searches probably found different products. The other 2 weren't compared. RPBE has no dispersion term, so can put a state that dispersion binds, as it does a large adsorbed molecule, far too high. The methods' agreement is therefore also counted without it. A value “on a cluster” is a hybrid's on the slab, corrected to the named method on a cluster that is cut from it, and so isn't independent of that hybrid's."], "members": [{"member": "0, (*O)₃SiF, bond to *O (a back bond)", "note": "It's to the lowest product found, which is at another bond or site than the path. The path's own is +1.10 eV in r²SCAN+rVV10.", "r²SCAN+rVV10": 0.35, "HSE06-D3(BJ)": 0.35, "rev-vdW-DF2": 0.34, "RPBE": 0.87}, {"member": "1, (*O)₂SiF₂, bond to *O (a back bond)", "note": "Its own record lists a doubt. It's to the lowest product found, which is at another bond or site than the path. The path's own is +0.41 eV in r²SCAN+rVV10.", "r²SCAN+rVV10": 0.29, "HSE06-D3(BJ)": 0.23, "rev-vdW-DF2": 0.25, "RPBE": 0.49}, {"member": "2, (*O)SiF₃, bond to *O (a back bond)", "note": "It's to the lowest product found. The path's own is +0.82 eV in r²SCAN+rVV10.", "r²SCAN+rVV10": 0.74, "HSE06-D3(BJ)": 0.72, "rev-vdW-DF2": 0.63, "RPBE": 0.28}], "agreement": {"margin": 0.03, "all methods but RPBE": {"on_each_member's_sign": {"agree": 3, "disagree": 0}, "on_each_pair's_order": {"agree": 3, "disagree": 0}}, "all methods": {"on_each_member's_sign": {"agree": 3, "disagree": 0}, "on_each_pair's_order": {"agree": 1, "disagree": 2}}, "HSE06-D3(BJ) against r²SCAN+rVV10": {"on_each_member's_sign": {"agree": 3, "disagree": 0}, "on_each_pair's_order": {"agree": 3, "disagree": 0}, "mean_difference": -0.0267, "mean_absolute_difference_as_percent_of_the_mean_size": 5.8, "mean_absolute_difference_in_changes_between_members_as_percent_of_their_mean_size": 13.3}, "rev-vdW-DF2 against r²SCAN+rVV10": {"on_each_member's_sign": {"agree": 3, "disagree": 0}, "on_each_pair's_order": {"agree": 3, "disagree": 0}, "mean_difference": -0.0533, "mean_absolute_difference_as_percent_of_the_mean_size": 11.6, "mean_absolute_difference_in_changes_between_members_as_percent_of_their_mean_size": 22.2}, "RPBE against r²SCAN+rVV10": {"on_each_member's_sign": {"agree": 3, "disagree": 0}, "on_each_pair's_order": {"agree": 1, "disagree": 2}, "mean_difference": 0.0867, "mean_absolute_difference_as_percent_of_the_mean_size": 85.5, "mean_absolute_difference_in_changes_between_members_as_percent_of_their_mean_size": 217.8}}}]}